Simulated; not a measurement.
{"formula": "Pd3In2S2", "space_group": "R-3m", "property": "optical response and colour of a metal", "method": {"name": "r²SCAN", "program": "dft", "known_error": "In our tests on 21 metals, its reflectance near 633 nm missed the measured one by 4 percentage points in the median, but by 19 to 28 in copper, TiN and AuAl₂, and in an earlier test by 38 in VN."}, "notes": ["The spectrum is that of independent particles, without local fields or spin–orbit coupling. The free electrons' damping isn't calculated, but taken as 0.1 eV. The transitions between bands are smeared by 0.1 eV, and their lifetimes, which would smooth peaks and dips, are left out.", "A reflectance is a flat surface's at normal incidence, and the colour is that of its mirror reflection in daylight. They and ε are means over polarisations. The film is free-standing and has that mean ε, and the sunlight is AM1.5G. The sphere is far smaller than the wavelength, and a value for a range is a mean over photon energy. The dip is the lowest clear local minimum from 390 to 750 nm, and its place is only rough.", "The lowest plasmon is taken as the first energy at which ε₁ rises through zero with an ε₂ under 2, or under 5 if that zero is sharp. The strongest peak of energy loss can lie far higher. Over 8 eV ε₁ often grazes zero, so the plasmon can be many eV wide, and another zero could have counted. Its energy hasn't been tested against measurement."], "structure": {"cell": {"a": 5.803, "c": 13.659}, "sites": [["Pd", "9d", 0.5, 0, 0.5], ["In", "3a", 0, 0, 0], ["In", "3b", 0, 0, 0.5], ["S", "6c", 0, 0, 0.2857]], "relaxed_in": "r²SCAN", "starting_structure": "a calculated one from the Alexandria database"}, "values": {"unscreened_plasma_energy_of_free_electrons_eV": 2.5, "least_unscreened_plasma_energy_over_polarisations_eV": 2.1, "polarisation_of_plasmon_and_onset": "across c", "lowest_plasmon_eV": 12.48, "interband_onset_eV": null, "reflectance_percent": {"450 nm": 38, "550 nm": 42, "633 nm": 44, "650 nm": 44}, "permittivity_at_633_nm": {"ε1": 1.2, "ε2": 11}, "dip_in_reflectance": {"wavelength_nm": 390, "reflectance_percent": 33}, "interband_ε2": {"0.5 eV": 89, "0.75 eV": 41, "1 eV": 19, "1.25 eV": 14, "1.5 eV": 11, "2 eV": 10, "3 eV": 7.7, "5 eV": 5.7}, "colour_CIELAB": {"L*": 71, "a*": -1, "b*": 5, "C*": 5}, "sunlight_absorbed_by_an_opaque_piece_percent": 49, "daylight_through_a_10_nm_film_percent": 40, "width_of_hyperbolic_range_eV": 0.0, "absorption_of_a_small_sphere_in_water_um2_per_um3": {"400 to 700 nm": 21, "700 to 1350 nm": 9.4}, "mean_interband_ε2_from_800_to_2500_nm": 30}, "ground_state": {"method": "r²SCAN", "program": "dft", "energy_above_hull_meV_per_atom": 66, "magnetic_order": "none"}, "notes_on_the_results": {"notes": ["The free electrons' plasma energy is 2.50 eV (2.7 across c and 2.1 along c). The plasmon is given for light polarised across c, where the crystal conducts best. That polarisation's ε₁ first rises through zero at 2.83 eV, but with an ε₂ of 6.9 that is too damped to count as a plasmon. The lowest zero that is sharp, or has little loss, is the plasmon at 12.48 eV.", "Up to 8 eV, the mean ε₂ of the transitions between bands has local peaks of 10 at 3.7 eV and 6.0 at 7.0 eV. For light polarised across c, the ε₂ of the transitions between bands is already over 1 at 0.3 eV, the lowest energy that is looked at, so no onset is given. A clear window, in which it stays under 1 just above the plasmon, is looked for only where the plasmon lies under 5 eV.", "At 633 nm, by axis, ε is −2.4 + 12i across c and 8.5 + 7.2i along c. Depending on the polarisation, it reflects 50% across c and 32% along c, a contrast of 18 points.", "Between 0.5 and 5 eV, a small sphere of it in water absorbs with its most prominent peak at 2.76 eV, where its cross-section for each volume is 29 μm² per μm³ and ε is −0.84 + 7.1i for the polarisation that absorbs most. By 5 eV that cross-section has risen further, to 72. The sphere's plasmon needs ε₁ near −3.5 and a small ε₂.", "From 1.28 eV to 2.83 eV, ε₁ is negative for one polarisation and positive for another, and that is the widest of several such stretches. But to count as hyperbolic it has to be larger in size than ε₂ in both, and no such range is 0.05 eV wide. Within that stretch it comes nearest at 1.49 eV, where ε is −6.4 + 13i across c and 3.2 + 6.3i along c."]}, "run_times": {"this_property": ["r²SCAN single point with independent-particle optics (7 atoms, 8×8×8 k-mesh, 102 bands, k·p interpolation between the k-points): 69 s on 4 vCPUs (AMD EPYC)."]}}